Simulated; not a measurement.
{"formula": "Ba5Y2Al2ZrO13", "space_group": "P6_3/mmc", "property": "lattice thermal conductivity", "of": {"temperature_K": 300}, "method": {"name": "harmonic phonons by finite displacements in r²SCAN", "program": "Our DFT code for the forces and phonopy 4.13 for the interpolation, with our own scripts for the force constants and sums", "known_error": "In our tests of r²SCAN, 11 of 136 crystals with a measured structure had an imaginary mode, and in 7 crystals whose lowest mode was at 20i to 73i cm⁻¹, VASP's lay within 9 cm⁻¹ of it."}, "notes": ["The remaining notes are on the crystal's structure and ground state.", "The gap in r²SCAN is typically 20 to 30% too narrow, by our tests."], "caution": "Some of these results are doubtful; see the notes after them.", "structure": {"cell": {"a": 5.976, "c": 25.048}, "sites": [["Ba", "2c", "1/3", "2/3", 0.25], ["Ba", "4e", 0, 0, 0.137], ["Ba", "4f", "1/3", "2/3", 0.5412], ["Y", "4f", "1/3", "2/3", 0.104], ["Al", "4f", "1/3", "2/3", 0.6812], ["Zr", "2a", 0, 0, 0], ["O", "2d", "1/3", "2/3", 0.75], ["O", "12k", 0.1621, 0.3242, 0.05], ["O", "12k", 0.4943, 0.9886, 0.6585]], "relaxed_in": "r²SCAN", "starting_structure": "a calculated one from the Materials Project"}, "values": {"conductivity_W_per_m_K": null}, "ground_state": {"method": "r²SCAN", "program": "our DFT code", "energy_above_hull_meV_per_atom": 15, "magnetic_order": "none"}, "notes_on_the_results": {"notes": ["No conductivity was calculated, since the Boltzmann equation needs every phonon to be real.", "There are imaginary modes at 4 of the 4 wavevectors that were calculated. The lowest calculated mode is 117i cm⁻¹ at M. It has 93% of its kinetic energy on O. O moves furthest. So the crystal would distort at 0 K, unless zero-point motion prevents it. Heat can make such a structure stable, which harmonic phonons can't show."]}, "run_times": {"this_property": ["Our DFT code, r²SCAN single point, 76 runs: from 23 s (46 atoms, 72 k-points) to 2.7 min (92 atoms, 36 k-points) on 16 vCPUs (AMD EPYC), summing to 2.1 h.", "Our DFT code, r²SCAN DFPT permittivity and Born charges with their ground state (46 atoms, 50 k-points, further k-points of its own for the field's response): 41 s on 16 vCPUs (AMD EPYC).", "phonopy, phonon spectrum and thermal properties from given force constants (46 atoms): 10 s on 4 vCPUs (AMD EPYC).", "phonopy, phonon density of states from given force constants (46 atoms): 4 s on 4 vCPUs (AMD EPYC).", "Together these used 33 vCPU-hours."]}}